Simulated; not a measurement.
{"formula": "LaSiBO5", "space_group": "P3_121", "property": "effective masses", "method": {"name": "r²SCAN without spin–orbit coupling or phonons, as the bare bands' conductivity masses, averaged over each edge's carriers at 300 K", "program": "The DFT code and BoltzTraP2 26.3.1", "known_error": "We have no test on bands as narrow as its electrons', whose masses depend strongly on the functional, and whose real carriers often hop as small polarons, while in our tests the holes' masses of nine semiconductors were 13% off HSE06's."}, "notes": ["A carrier's mass is the harmonic mean over directions.", "The distance to the next band is the least at one k-point, among the states within 0.1 eV of the edge.", "A density-of-states mass gives the effective density of states at 300 K, and can lie under the conductivity mass where a band isn't parabolic.", "Values are capped at 50 mₑ. A heavier mass is only rough, and the interpolation's noise can make it far too light.", "Coordinates of k are in the reciprocal axes of the conventional cell.", "The remaining notes are on the crystal's structure and ground state.", "The gap in r²SCAN is typically 20 to 30% too narrow, by our tests."], "caution": "Some of these results are doubtful; see the notes after them.", "values": {"electron_mass_mₑ": "over 50", "electron_masses_by_direction_mₑ": {"in the ab plane": "over 50", "along c": "over 50"}, "electron_density_of_states_mass_mₑ": 43, "effective_density_of_conduction_states_at_300_K_per_cm3": 7e+21, "conduction_bottom_at": "near k = (0, 0, 0.32)", "distance_to_the_next_conduction_band_eV": 0.0, "hole_mass_mₑ": 1.5, "hole_masses_by_direction_mₑ": {"in the ab plane": 12, "along c": 0.54}, "hole_density_of_states_mass_mₑ": 2.9, "effective_density_of_valence_states_at_300_K_per_cm3": 1.2e+20, "valence_top_at": "Γ", "distance_to_the_next_valence_band_eV": 0.6}, "structure": {"cell": {"a": 6.839, "c": 6.797}, "sites": [["La", "3a", 0.3981, 0, "1/3"], ["Si", "3b", 0.4165, 0, "5/6"], ["B", "3a", 0.8917, 0, "1/3"], ["O", "3b", 0.9607, 0, "5/6"], ["O", "6c", 0.1371, 0.6042, 0.3308], ["O", "6c", 0.1526, 0.3434, 0.0289]], "relaxed_in": "r²SCAN", "starting_structure": "a measured one from the Crystallography Open Database"}, "ground_state": {"method": "r²SCAN", "program": "dft", "energy_above_hull_meV_per_atom": 0, "magnetic_order": "none"}, "notes_on_the_results": {"notes": ["Electrons, whose edge lies at a point near k = (0, 0, 0.32): 270 mₑ in the ab plane and 67 along c, with a harmonic mean of 130. Their density-of-states mass, with all bands and valleys, is 42.7 mₑ. At the edge's own wavevector, the next band lies 0.05 eV higher. Among the states within 0.1 eV of the edge, that vertical distance falls to zero.", "HSE06 puts the conduction bottom at Γ, so the electrons' masses may differ from these.", "The remaining notes are on the crystal's structure and ground state.", "The crystal's relaxation began in space group P3_1 with 24 atoms in the primitive cell, and ended within 0.03 Å of the higher symmetry of space group P3_121."]}, "run_times": {"this_property": ["r²SCAN single point with band energies, 5 runs (24 atoms, 4×4×4 k-mesh): from 9 s (bands at 36 k-points) to 91 s (bands at 268 k-points) on 16 vCPUs (AMD EPYC), summing to 3.5 min.", "r²SCAN single point with band energies (24 atoms, 4×4×4 k-mesh, bands at 1 k-point): 9 s on 4 vCPUs (AMD EPYC).", "BoltzTraP2, band interpolation and Boltzmann transport (24 atoms, 22 bands, 403 irreducible k-points): 8 s on 4 vCPUs (Intel Xeon).", "Together these used 57 vCPU-minutes."]}}